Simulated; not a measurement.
{"formula": "Cr3AlC2", "space_group": "P6_3/mmc", "property": "magnetic moments under pressure", "method": {"name": "r²SCAN, from cells of slightly less and more volume with the shape and atoms relaxed, at 0 K", "program": "dft", "known_error": "In our tests of r²SCAN on three strongly magnetic metals, the net moment's fall with pressure was within 12% of the measured one in two of them, but three times too small in YFe₂, and in 29 crystals whose d ln m/d ln V was 1 or more, another meta-GGA found no magnetic order in half, and typically differed by a factor of two in the rest."}, "notes": ["r²SCAN can give V, Cr or Mn moments that are too large, or that the real metal lacks, and may then make it far too soft. In one test, on ten metals in which a third or more of the atoms were of those elements and had at least 1 μB, three bulk moduli were 24 to 43% below the measured ones, and the rest within 18%.", "The remaining notes are on the crystal's structure and ground state.", "r²SCAN puts the magnetic metals Cr, Fe and Co too low in energy beside many of their compounds, so one that has been made can seem unstable, most of all where that element is among its competing phases.", "r²SCAN can give a metal moments that are too large, or that the real one lacks, and can choose the wrong order."], "caution": "Some of these results are doubtful; see the notes after them.", "structure": {"cell": {"a": 2.95, "c": 17.325}, "sites": [["Cr", "2a", 0, 0, 0], ["Cr", "4f", "1/3", "2/3", 0.1262], ["Al", "2b", 0, 0, 0.25], ["C", "4f", "1/3", "2/3", 0.5693]], "relaxed_in": "r²SCAN", "starting_structure": "a calculated one from the Open Quantum Materials Database"}, "values": {"log_moment_slope_with_log_volume": 1.58, "hydrostatic_bulk_modulus_GPa": 152}, "ground_state": {"method": "r²SCAN", "program": "dft", "energy_above_hull_meV_per_atom": 34, "magnetic_order": "ferrimagnetic"}, "notes_on_the_results": {"notes": ["With 2% less and more volume (steps of 0.02 in ln V), and the shape and atoms relaxed, in the same magnetic order, the pressure changes by +3.16 and −2.91 GPa, which is a bulk modulus of 152 GPa. Each 1% of volume changes a by 0.34% and c by 0.32%.", "The integral of the spin density's size, which is 1.11 μB per atom, changes by −3.27% when squeezed and by +3.05% when stretched, so d ln m/d ln V is 1.58. The net moment changes by +0.041 and −0.053 μB per formula unit.", "Its elastic constants didn't settle whether the structure is mechanically stable, and these results are for it with its symmetry kept."]}, "run_times": {"this_property": ["r²SCAN relaxation in a fixed cell, 7 runs (12 atoms, 867 k-points, spin-polarised): from 16 s (3 steps) to 23 s (4 steps) on 16 vCPUs (AMD EPYC), summing to 2.3 min."]}}